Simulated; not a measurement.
{"property": "hyperfine couplings of a paramagnetic defect, as ESR and ENDOR would see them", "host": "α-Al₂O₃", "formula": "Al2O3", "defect": "Y on a site of Al next to a vacancy of O", "symbol": "Y_Al–v_O", "charge": -1, "spin_S": "1/2", "method": "Every coupling is calculated by DFT, and not measured, in the plane-wave PAW program VASP 6.6.1 (a patched build), with the tensors as in Szász, Hornos, Marsman and Gali (Phys. Rev. B 88, 075202). Each is under its method's name: the screened hybrid HSE06; DD-PBE0, an unscreened hybrid with a share of 1/ε∞ = 0.322 of exact exchange (with ε∞ from r²SCAN in our DFT code); the meta-GGA r²SCAN; or the GGA PBEsol. With less exact exchange a trapped carrier tends to spread further. The cell has 190 sites, on r²SCAN's lattice from our DFT code, with the Γ point alone, a cutoff of 400 eV and the PAW files Al_GW, O and Y_sv. The starting structure and the spin came from an earlier search over sites, shapes and spins, in r²SCAN and HSE06 in our DFT code. HSE06 relaxed it at that spin, aiming at forces under 0.05 eV/Å. Each method was then made self-consistent at that one structure and spin, from HSE06's orbitals. The contact term includes VASP's perturbative term for the core's polarisation at O, which VASP finds with a GGA's potential in every method. It leaves out the frozen core's polarisation at Al and Y. The calculation is scalar-relativistic, with no spin–orbit coupling, and so has no g shift and no orbital term. It has no vibrations either. Nuclear spins, moments and abundances are from EasySpin's table, after Stone (IAEA INDC(NDS)-0658 and 0650).", "lab_check": "Couplings of a host's own d metal, or of a guest like it, with spin in its d shell are hardly checked, and may be as poor as those of other transition metals. For transition-metal guests' own nuclei, the method missed its check against 28 measured couplings: HSE06's median error in a coupling's size was 39%, with 8 within 30%. DD-PBE0's was 39%, r²SCAN's 51% and PBEsol's 48%. Even the 16 d³ and d⁵ ions of V to Fe, which have little orbital moment, were all too small in size in HSE06, by 30 to 57%. The 5 d⁷ and d⁸ ions of Co, Ni and Cu, whose orbital term is left out, were all too large, by 15 to 216%. For nuclei other than transition-metal guests' own, the method passed its check against 73 measured couplings of 45 centres: HSE06's median error in a coupling's size was 7%, with 65 within 30%. DD-PBE0's was 7%, r²SCAN's 10% and PBEsol's 19%. HSE06's median error in 16 measured quadrupole couplings' sizes was 8%, and 58 of 71 centres had the point group of their source's model. Signs weren't checked, and many of the measured values were read from abstracts or from others' tables. Another 8 measured centres have no finished calculation.", "known_error": "In tests in HSE06 on a few centres, the largest coupling of the atom with the most spin changed by up to 7% in a cell twice as large (5 centres, in SiC, AlN, Si₃N₄ and HfO₂), by up to 3% with a higher cutoff and finer grids (9 centres), and by under 1% when relaxed further (10). In the first two of those tests, weaker couplings changed by up to 11% and 6%. All of those were at the Γ point. For five more centres in smaller cells of InGaZnO₄, In₂O₃ and ZnO, three of them at a mean-value point, the higher cutoff and finer grids changed none by over 4%. In narrower gaps the spin reaches further, and the errors are larger: for Se⁺ in Si, in PBEsol, 512 sites on a mesh changed the nearest Si's coupling by about 20%, and a weaker one by over a factor of two. Each PAW file was tested on a few small radicals or free ions, against all-electron X2C in PySCF in the same functional, with the coupling's operator by our own code. Each isotope below has VASP's error in a for the worst test with s-like spin, and for the worst with pure p or d spin, whose a comes from polarisation alone, where there was such a test. Those errors are percentages of the all-electron HSE06 value, and a positive one lies on the side away from zero. With p or d spin, much of r²SCAN's and PBEsol's difference from HSE06 in a is this error in the core's treatment, so b and the atoms' spins compare the functionals more fairly. The field gradients weren't tested in that way. Quadrupole couplings of B, Zn, Ga, Ge and In may be somewhat off. Searching 61 defects again, with three times the random moves, found a lower state at 7 of their 183 stable charges (4%).", "definitions": "Couplings are for H = S·A·I, with the state's whole spin S, and include the sign of the isotope's magnetic moment. The isotropic part a is the contact term. The axial part b is half of the dipolar principal value of largest size, so an axial tensor has a + 2b along its axis and a − b across it. At g = 2, 28.0 MHz splits a line by 1 mT. Vzz is the electric field gradient's principal value of largest size, and η is |Vxx − Vyy|/|Vzz|. In the methods other than HSE06, b and Vzz are from the principal values whose axes lie nearest to HSE06's. An atom's spin is the net spin, in electrons, of all the space that is nearer to it than to any other atom, so a vacancy's is shared among its neighbours. The parts by angular momentum are those within its PAW sphere, which misses much of a diffuse orbital and can take in some of a neighbour's. Places are in Å from the defect's middle. They and the axes are in the Cartesian frame of the primitive cell below. A small v is a vacancy.", "notes": ["Spin lies in the d shell of Y. Except in high-spin d⁵ and octahedral d³, the missing orbital term can change its couplings by up to a factor of three, or even their sign.", "The quadrupole coupling of Al may be somewhat too small, through its PAW file."], "structure_in_HSE06": {"in_words": "One Y lies 0.44 Å from a 6-fold site of Al, with 7 O at 2.12 to 2.99 Å and 1 Al at 2.70 Å. A 4-fold site of O is empty, 1.46 Å from the Y.", "atoms_as_element_x_y_z_spin": ["Y -0.69 -0.02 0.25 0.36", "Al 1.42 -1.44 -1.09 0.16", "Al 1.47 1.20 -1.50 -0.02", "Al 1.48 1.33 1.14 0.22", "O -2.03 1.52 -0.30 0.01", "O -1.78 -1.81 -0.31 0.02", "O -0.16 1.25 2.06 0.04", "O -0.21 -1.43 1.97 0.00", "O -2.46 -0.06 1.97 0.00", "O 0.66 2.60 -0.24 0.04"]}, "spin_on_all_atoms_by_element": {"HSE06": {"Al": 0.38, "O": 0.26, "Y": 0.36}, "DD-PBE0": {"Al": 0.38, "O": 0.25, "Y": 0.36}, "r²SCAN": {"Al": 0.38, "O": 0.25, "Y": 0.36}, "PBEsol": {"Al": 0.38, "O": 0.27, "Y": 0.35}}, "isotopes": {"⁸⁹Y": {"I": "1/2", "γ/2π_MHz/T": -2.095, "natural_abundance_percent": 100.0, "tests_on_radicals": {"with pure d spin": "none", "with s-like spin": {"all_electron_a_in_HSE06_MHz": -782, "VASP's_error_percent": {"HSE06": 3, "r²SCAN": 4, "PBEsol": 3}}, "VASP's_error_in_b_in_HSE06_percent": 8}}, "²⁷Al": {"I": "5/2", "γ/2π_MHz/T": 11.103, "Q_barn": 0.1466, "natural_abundance_percent": 100.0, "tests_on_radicals": {"with s-like spin": {"all_electron_a_in_HSE06_MHz": 640, "VASP's_error_percent": {"HSE06": -1, "r²SCAN": -5, "PBEsol": 0}}, "with pure p spin": {"all_electron_a_in_HSE06_MHz": -118, "VASP's_error_percent": {"HSE06": 4, "r²SCAN": 11, "PBEsol": -4}}, "VASP's_error_in_b_in_HSE06_percent": 0}}, "¹⁷O": {"I": "5/2", "γ/2π_MHz/T": -5.774, "Q_barn": -0.0256, "natural_abundance_percent": 0.038, "tests_on_radicals": {"with s-like spin": {"all_electron_a_in_HSE06_MHz": -275, "VASP's_error_percent": {"HSE06": 3, "r²SCAN": 15, "PBEsol": 6}}, "with pure p spin": {"all_electron_a_in_HSE06_MHz": -58.8, "VASP's_error_percent": {"HSE06": 5, "r²SCAN": 69, "PBEsol": 19}}, "VASP's_error_in_b_in_HSE06_percent": 2}}}, "about_the_shells": "No symmetry was imposed on the runs. The approximate point group has those of the crystal's operations that keep the nearby atoms within 0.07 Å (0.2 Å in a flexible network, if its bonds match), and the main spins and their couplings within 15%, in HSE06 or on a mesh if one was run. Spins and tensors are averaged over it, since the supercell and its k-point often have less symmetry than the defect. Where they split like nuclei by more than that, the group found is too low. A shell is the nuclei of one element that lie about as far from the defect's middle and whose principal values match within about 5% of the largest, by symmetry or by chance. Its values are their mean, and its place, neighbours and axis are those of one of them. Only the defect's own atoms, those with the most spin and the most strongly coupled are given, and none that lies nearly as close to the defect's image in the next cell. The values are for one frozen structure, whose spin can be gathered on fewer atoms than ESR finds. A real centre that hops or tunnels between like distortions shows their average, and one on another of the host's sites may differ.", "approximate_point_group": "C1", "shells": [{"nucleus": "⁸⁹Y", "count": 1, "role": "the defect's own and the one with the most spin in HSE06", "place_Å": "-0.69 -0.02 0.25", "neighbours": "7 O at 2.12 to 2.99 Å", "spin_on_each_atom": {"HSE06": 0.363, "DD-PBE0": 0.364, "r²SCAN": 0.363, "PBEsol": 0.35}, "spin_in_its_sphere_in_HSE06": {"s": 0.007, "p": 0.073, "d": 0.352, "f": 0.011}, "isotropic_a_MHz": {"HSE06": -9.34, "DD-PBE0": -10.1, "r²SCAN": -11.3, "PBEsol": -4.45}, "axial_b_MHz": {"HSE06": -8.48, "DD-PBE0": -8.57, "r²SCAN": -8.11, "PBEsol": -8.58}, "principal_values_in_HSE06_MHz": [-26.3, -8.43, 6.73]}, {"nucleus": "²⁷Al", "count": 1, "place_Å": "1.48 1.33 1.14", "from_the_nearest_atom_with_the_most_spin_Å": 2.7, "neighbours": "5 O at 1.82 to 2.05 Å", "spin_on_each_atom": {"HSE06": 0.222, "DD-PBE0": 0.225, "r²SCAN": 0.229, "PBEsol": 0.203}, "spin_in_its_sphere_in_HSE06": {"s": 0.049, "p": 0.053, "d": 0.015}, "isotropic_a_MHz": {"HSE06": 467, "DD-PBE0": 470, "r²SCAN": 476, "PBEsol": 451}, "axial_b_MHz": {"HSE06": 23.0, "DD-PBE0": 23.4, "r²SCAN": 23.8, "PBEsol": 20.7}, "principal_values_in_HSE06_MHz": [513, 444, 444], "axis_of_b_in_HSE06": "0.49 0.60 0.63", "quadrupole_coupling_eQVzz/h_MHz": {"HSE06": -10.6, "DD-PBE0": -10.7, "r²SCAN": -10.7, "PBEsol": -9.92}, "η_in_HSE06": 0.21}, {"nucleus": "²⁷Al", "count": 1, "place_Å": "1.42 -1.44 -1.09", "from_the_nearest_atom_with_the_most_spin_Å": 2.87, "neighbours": "5 O at 1.88 to 2.07 Å", "spin_on_each_atom": {"HSE06": 0.158, "DD-PBE0": 0.159, "r²SCAN": 0.161, "PBEsol": 0.151}, "spin_in_its_sphere_in_HSE06": {"s": 0.044, "p": 0.032, "d": 0.006}, "isotropic_a_MHz": {"HSE06": 418, "DD-PBE0": 422, "r²SCAN": 418, "PBEsol": 407}, "axial_b_MHz": {"HSE06": 15.0, "DD-PBE0": 15.4, "r²SCAN": 15.8, "PBEsol": 13.3}, "principal_values_in_HSE06_MHz": [448, 405, 402], "axis_of_b_in_HSE06": "0.73 -0.57 -0.37", "quadrupole_coupling_eQVzz/h_MHz": {"HSE06": -11.4, "DD-PBE0": -11.7, "r²SCAN": -11.5, "PBEsol": -10.1}, "η_in_HSE06": 0.27}, {"nucleus": "²⁷Al", "count": 1, "place_Å": "1.47 1.20 -1.50", "from_the_nearest_atom_with_the_most_spin_Å": 3.03, "neighbours": "5 O at 1.87 to 2.05 Å", "spin_on_each_atom": {"HSE06": -0.016, "DD-PBE0": -0.018, "r²SCAN": -0.024, "PBEsol": 0.001}, "spin_in_its_sphere_in_HSE06": {"s": -0.009, "p": -0.008, "d": 0.001}, "isotropic_a_MHz": {"HSE06": -88.1, "DD-PBE0": -92.7, "r²SCAN": -99.8, "PBEsol": -57.0}, "axial_b_MHz": {"HSE06": -3.4, "DD-PBE0": -3.66, "r²SCAN": -4.04, "PBEsol": -1.91}, "principal_values_in_HSE06_MHz": [-94.9, -86.2, -83.1], "axis_of_b_in_HSE06": "0.36 0.78 -0.50", "quadrupole_coupling_eQVzz/h_MHz": {"HSE06": -5.24, "DD-PBE0": -5.31, "r²SCAN": -5.48, "PBEsol": -4.79}, "η_in_HSE06": 0.1}, {"nucleus": "¹⁷O", "count": 1, "place_Å": "0.66 2.60 -0.24", "from_the_nearest_atom_with_the_most_spin_Å": 2.99, "neighbours": "4 Al at 1.84 to 2.05 Å", "spin_on_each_atom": {"HSE06": 0.042, "DD-PBE0": 0.042, "r²SCAN": 0.041, "PBEsol": 0.04}, "spin_in_its_sphere_in_HSE06": {"s": 0.006, "p": 0.021}, "isotropic_a_MHz": {"HSE06": -56.4, "DD-PBE0": -57.3, "r²SCAN": -57.9, "PBEsol": -55.0}, "core's_part_of_a_in_HSE06_MHz": 2.93, "axial_b_MHz": {"HSE06": -5.02, "DD-PBE0": -5.14, "r²SCAN": -5.08, "PBEsol": -4.6}, "principal_values_in_HSE06_MHz": [-66.4, -51.5, -51.2], "axis_of_b_in_HSE06": "-0.04 0.94 -0.33", "quadrupole_coupling_eQVzz/h_MHz": {"HSE06": 2.59, "DD-PBE0": 2.59, "r²SCAN": 2.52, "PBEsol": 2.43}, "η_in_HSE06": 0.43}, {"nucleus": "¹⁷O", "count": 1, "place_Å": "-0.08 -1.52 -2.50", "from_the_nearest_atom_with_the_most_spin_Å": 3.19, "neighbours": "4 Al at 1.84 to 2.07 Å", "spin_on_each_atom": {"HSE06": 0.053, "DD-PBE0": 0.053, "r²SCAN": 0.054, "PBEsol": 0.054}, "spin_in_its_sphere_in_HSE06": {"s": 0.006, "p": 0.027}, "isotropic_a_MHz": {"HSE06": -51.4, "DD-PBE0": -51.9, "r²SCAN": -54.2, "PBEsol": -52.0}, "core's_part_of_a_in_HSE06_MHz": 4.08, "axial_b_MHz": {"HSE06": -6.03, "DD-PBE0": -6.09, "r²SCAN": -6.27, "PBEsol": -5.9}, "principal_values_in_HSE06_MHz": [-63.4, -45.4, -45.3], "axis_of_b_in_HSE06": "0.24 0.44 0.86", "quadrupole_coupling_eQVzz/h_MHz": {"HSE06": 2.48, "DD-PBE0": 2.51, "r²SCAN": 2.33, "PBEsol": 2.25}, "η_in_HSE06": 0.51}, {"nucleus": "¹⁷O", "count": 1, "place_Å": "0.48 -2.90 -0.26", "from_the_nearest_atom_with_the_most_spin_Å": 3.15, "neighbours": "4 Al at 1.83 to 1.98 Å", "spin_on_each_atom": {"HSE06": 0.035, "DD-PBE0": 0.035, "r²SCAN": 0.035, "PBEsol": 0.035}, "spin_in_its_sphere_in_HSE06": {"s": 0.004, "p": 0.016}, "isotropic_a_MHz": {"HSE06": -41.1, "DD-PBE0": -41.4, "r²SCAN": -43.4, "PBEsol": -41.0}, "core's_part_of_a_in_HSE06_MHz": 2.3, "axial_b_MHz": {"HSE06": -3.81, "DD-PBE0": -3.88, "r²SCAN": -3.96, "PBEsol": -3.57}, "principal_values_in_HSE06_MHz": [-48.7, -37.4, -37.3], "axis_of_b_in_HSE06": "0.15 0.99 -0.02", "quadrupole_coupling_eQVzz/h_MHz": {"HSE06": 2.09, "DD-PBE0": 2.1, "r²SCAN": 1.97, "PBEsol": 1.91}, "η_in_HSE06": 0.52}, {"nucleus": "¹⁷O", "count": 1, "place_Å": "-0.16 1.25 2.06", "from_the_nearest_atom_with_the_most_spin_Å": 2.27, "neighbours": "3 Al at 1.80 to 1.92 Å and 1 Y at 2.27 Å", "spin_on_each_atom": {"HSE06": 0.041, "DD-PBE0": 0.042, "r²SCAN": 0.042, "PBEsol": 0.042}, "spin_in_its_sphere_in_HSE06": {"s": 0.002, "p": 0.016}, "isotropic_a_MHz": {"HSE06": -21.5, "DD-PBE0": -22.0, "r²SCAN": -26.3, "PBEsol": -18.2}, "core's_part_of_a_in_HSE06_MHz": 2.65, "axial_b_MHz": {"HSE06": -4.81, "DD-PBE0": -4.82, "r²SCAN": -4.74, "PBEsol": -4.7}, "principal_values_in_HSE06_MHz": [-31.2, -17.0, -16.5], "axis_of_b_in_HSE06": "0.92 -0.08 -0.39", "quadrupole_coupling_eQVzz/h_MHz": {"HSE06": 2.92, "DD-PBE0": 2.94, "r²SCAN": 2.81, "PBEsol": 2.73}, "η_in_HSE06": 0.47}], "agreement_between_methods": {"about": "Each is against HSE06. The overlap is 1 − Σ|s − s′|/Σ(|s| + |s′|) over all atoms, and is 1 where their spins are the same. The counts and the mean are over the shells above that have a principal value of 5 MHz or more in HSE06, and the mean is of the changes' sizes, in the principal value whose axis lies nearest to that of HSE06's largest.", "DD-PBE0": {"overlap_of_the_atoms'_spins": 0.99, "shells_with_the_same_sign_of_a": "8 of 8", "same_strongest_shell": true, "mean_change_in_the_largest_principal_value_percent": 2}, "r²SCAN": {"overlap_of_the_atoms'_spins": 0.99, "shells_with_the_same_sign_of_a": "8 of 8", "same_strongest_shell": true, "mean_change_in_the_largest_principal_value_percent": 6}, "PBEsol": {"overlap_of_the_atoms'_spins": 0.96, "shells_with_the_same_sign_of_a": "8 of 8", "same_strongest_shell": true, "mean_change_in_the_largest_principal_value_percent": 10}}, "host_crystal": {"space_group": "R-3c", "primitive_cell_Å": ["-4.7596 0.0000 0.0000", "2.3798 -4.1219 0.0000", "-2.3798 1.3740 4.3321"], "supercell_matrix": [[-2, -3, -1], [0, 2, -1], [3, 0, -1]], "nearest_image_Å": 12.7}, "run_times": ["a rough start in PBEsol or PBEsol+U, an HSE06 relaxation, and the couplings in HSE06 and then in the three other methods, in VASP (189 atoms): 3,510 s on 16 vCPUs (AMD EPYC)."]}